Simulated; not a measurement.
{"formula": "YBi3O6", "space_group": "R-3", "property": "Bader charges", "method": {"name": "r²SCAN, with Bader's analysis of the density", "program": "our DFT code", "known_error": "In our tests on over 100 crystals, our DFT code's and VASP's mean charges of an element differed by 0.01 e in the median, and by about 0.3 e at most, in perchlorates, where our DFT code's match a calculation with all the electrons."}, "notes": ["Sites are numbered by element in the order of the structure's list, and are given only where an element's atoms differ by 0.05 e or more.", "A Bader charge is not an oxidation state: in a salt it's usually smaller, and in an alloy it also counts how the atoms share the space.", "Our own script averages the atoms' charges, and gives any maximum of the density on a bond between two like atoms of a non-metal or metalloid to those atoms.", "The values leave out spin–orbit coupling.", "The remaining notes are on the crystal's structure and ground state.", "With spin–orbit coupling a gap in r²SCAN is usually too narrow, so it needn't be nearer the real one than the gap without."], "values": {"mean_charges_e": {"Y": 2.23, "Bi": 1.88, "O": -1.31}, "charges_of_unlike_sites_e": {"Y1": 2.2, "Y2": 2.26}, "mean_basin_volumes_Å3": {"Y": 12.4, "Bi": 20.9, "O": 16.3}}, "structure": {"cell": {"a": 10.379, "c": 11.126}, "sites": [["Y", "3a", 0, 0, 0], ["Y", "3b", 0, 0, 0.5], ["Bi", "18f", 0.0496, 0.2561, 0.2078], ["O", "18f", 0.0212, 0.1739, 0.8649], ["O", "18f", 0.0517, 0.2044, 0.3917]], "relaxed_in": "r²SCAN", "starting_structure": "a calculated one from the Materials Project"}, "ground_state": {"method": "r²SCAN", "program": "our DFT code", "energy_above_hull_meV_per_atom": 88, "magnetic_order": "none"}, "notes_on_the_results": {"notes": ["The remaining notes are on the crystal's structure and ground state.", "Without spin–orbit coupling, a wide gap in r²SCAN of an oxide of Bi is typically within about 10% of the measured edge of absorption."]}, "run_times": {"this_property": ["Our DFT code, r²SCAN single point with Bader charges (20 atoms, 128 k-points): 8 s on 16 vCPUs (AMD EPYC)."]}}